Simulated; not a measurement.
{"formula": "ZnP2S6", "space_group": "C2/c", "property": "point defect", "of": {"defect": "Zn on S's site", "site_is_one_of": [["S", "8f", 0.1067, 0.0864, 0.5923], ["S", "8f", 0.1299, 0.2854, 0.1034], ["S", "8f", 0.1515, 0.44, 0.5793]]}, "method": {"name": "r²SCAN supercell at one k-point, searched from several starting structures in PBEsol, corrected for its size, and set against HSE06's band edges", "program": "VASP 6.6.1, with our DFT code for the band edges and the permittivity, and pydefect 0.10.1 for the correction"}, "notes": ["Charges from +2 to −4 were calculated, in a supercell of 54 atoms whose images lie 11.2 Å apart. There, at one mean-value k-point, away from Γ, VASP relaxed 23 defect structures with PBEsol, and then, with r²SCAN, the best at each charge that the defect held. A relaxation stops, often at its first step in the second functional, once it is predicted to gain under 4 meV more in the first or 8 meV in the second, and that gain is counted. One that runs out of steps may have up to 50 meV left. The size correction (after Kumagai and Oba) uses a static permittivity of 7.5 to 10.8 by axis.", "Only the nearest neighbours are listed, so longer bonds may be left out.", "The remaining notes are on the crystal's structure and ground state.", "The gap in r²SCAN is typically 20 to 30% too narrow, by our tests."], "caution": "Some of these results are doubtful; see the notes after them.", "values": {"stable_charges": null, "transition_levels": null, "formation_energy_with_fermi_level_at_valence_band_top_eV": null, "formation_energy_with_fermi_level_in_mid_gap_eV": null}, "structure": {"cell": {"a": 12.508, "b": 12.54, "c": 5.671, "beta": 116.63}, "sites": [["Zn", "4e", 0, 0.2132, 0.25], ["P", "8f", 0.219, 0.4152, 0.3005], ["S", "8f", 0.1067, 0.0864, 0.5923], ["S", "8f", 0.1299, 0.2854, 0.1034], ["S", "8f", 0.1515, 0.44, 0.5793]], "relaxed_in": "r²SCAN", "starting_structure": "a calculated one from the Alexandria database"}, "ground_state": {"method": "r²SCAN", "program": "our DFT code", "energy_above_hull_meV_per_atom": 45, "magnetic_order": "none"}, "notes_on_the_results": {"notes": ["The band edges are HSE06's, by our DFT code, 3.0 eV apart. Aligned by the mean electrostatic potential, HSE06's valence-band top lies 0.44 eV below r²SCAN's, and its conduction-band bottom 0.26 eV above r²SCAN's, whose gap is 2.35 eV with the supercell's settings. Unless it is said below, a deep level stays put while those edges move, so its depth changes by that edge's shift.", "The defect's levels aren't settled, since at a charge of −1, −3 and −4 the whole cell rearranged. Started from the same rearrangement, the perfect supercell gains nothing that matters in PBEsol, so the rearrangement is the defect's own, and reaches too far for this cell.", "The study goes on without counting those runs of the defect, so none of the numbers below is settled. That leaves no calculated state at a charge of −4, though one there may be stable. It may lie far lower, so any formation energy below may be far too high, and any charge beyond those that were calculated is a guess. As the Fermi level rises through the gap, the defect's charge goes from +2 to 0, then −2, then −3. (+2/0) lies 1.59 eV above the valence-band top and 1.45 eV below the conduction-band bottom. It takes more than one electron at once (negative U), and there the charge +1 lies 0.13 eV higher. (0/−2) lies 2.11 eV above the valence-band top and 0.93 eV below the conduction-band bottom. It takes more than one electron at once (negative U), and there the charge −1 lies 0.24 eV higher. (−2/−3) lies 2.85 eV above the valence-band top and 0.19 eV below the conduction-band bottom.", "At a charge of −3, with one unpaired electron and 69% of the atoms' spin on one P and two S, it has 1 Zn at 2.36 Å, 2 S at 2.48 to 2.54 Å and 1 P at 2.76 Å, where S had 1 P at 1.98 Å and 1 Zn at 2.40 Å, and lies 0.9 Å off the site, and 3 S atoms have moved 0.7 to 0.8 Å off their sites. At a charge of −2, it has 1 Zn at 2.37 Å, 2 S at 2.49 to 2.54 Å and 1 P at 2.74 Å, where S had 1 P at 1.98 Å and 1 Zn at 2.40 Å, and lies 0.9 Å off the site, and 3 S atoms have moved 0.6 to 0.8 Å off their sites. At a charge of 0, it has 3 S at 2.27 to 2.48 Å and 1 P at 2.49 Å, where S had 1 P at 1.98 Å and 1 Zn at 2.40 Å (of which 1 Zn is now 4.19 Å away), and lies 1.6 Å off the site, and one Zn atom has moved 1.0 Å away from the defect's site. At a charge of +2, it has 2 S at 2.29 to 2.32 Å and 1 P at 2.38 Å, where S had 1 P at 1.98 Å and 1 Zn at 2.40 Å (of which 1 Zn is now 4.27 Å away), and lies 1.4 Å off the site, and one S atom has moved 1.0 Å towards the defect's site.", "Formation energy, not settled: 3.19 eV with the Fermi level in mid-gap (0.14 eV at the valence-band top and 1.27 eV at the conduction-band bottom), under the conditions of growth that favour the defect most, with chemical potentials, counted from the elements at 0 K, of −2.00 eV for Zn and −0.03 eV for S, in equilibrium with solid P₂S₇ from the Materials Project, solid P₄S₁₀ from the Materials Project and solid Zn₄(P₂S₆)₃ from the Materials Project. These energies put the crystal 45 meV per atom above its competing phases of other formulas, so it is taken as level with them, which narrows the chemical potentials' range or fixes them.", "At a charge of +1 the defect can capture an electron from the conduction-band bottom, which frees 1.58 eV. Its luminescence isn't settled, since its levels aren't, so these numbers are only for information. The atoms then move, by 4.0 amu^½ Å in mass-weighted distance, and give 0.66 eV to phonons, so the emission peaks at 0.92 eV. Of that relaxation, 0.08 eV is the correction for the cell's size, mostly for the ions' polarisation beyond it. The motion and its forces are only those within the cell. By the forces that set off that motion, the phonons' mean energy is 35 meV, and so the Huang–Rhys factor is 19. That makes the band 0.36 eV wide at half its height in the cold, and 0.47 eV at 300 K. The two states' parabolas cross 0.32 eV up, which is the classical barrier to capture without light. Any error in HSE06's gap passes into these energies. This capture is at the level (+1/0), 1.46 eV above the valence-band top and 1.58 eV below the conduction-band bottom. That isn't among the levels above, since the state at a charge of +1 misses being stable by 0.13 eV where it comes nearest. In that state, with one unpaired electron and 81% of the atoms' spin on two S and one P, it has 3 S at 2.38 to 2.44 Å and 1 P at 2.48 Å, where S had 1 P at 1.98 Å and 1 Zn at 2.40 Å (of which 1 Zn is now 4.22 Å away), and lies 1.5 Å off the site, and one Zn atom has moved 1.0 Å away from the defect's site.", "At a charge of −1, −2, −3 and −4 at least one starting structure didn't settle, or rearranged the whole cell, and is left out. It didn't settle on every site, so a lower one may have been missed. That near the conduction-band bottom, and at so high a charge, (−2/−3) may not lie in the gap at all, given the error of the correction for the cell's size.", "These further numbers aren't settled. States at a charge of −1, −3 and −4 aren't counted, since the whole cell rearranged. If they are counted, then by r²SCAN's own states, at +2, +1, 0, −1, −2, −3 and −4, (−2/−3) lies 0.73 eV below the conduction-band bottom, (−3/−4) lies 0.34 eV below the conduction-band bottom and the uncounted state at a charge of −1 misses being stable by 0.12 eV."], "on_the_method": {"known_error": "This sort of defect wasn't checked systematically, but donors' levels deeper than 0.1 eV were 0.4 eV from measured ones on average, and anion vacancies' 0.6 eV; formation energies were 0.5 eV off for Schottky and Frenkel pairs, nearly all in halides, and a like calculation of neutral oxygen vacancies was 0.8 eV off."}}, "run_times": {"this_property": ["Our DFT code, r²SCAN single point (18 atoms, 24 k-points): 16 s on 4 vCPUs (Intel Xeon).", "Our DFT code, HSE06 single point with band energies (18 atoms, 24 k-points, bands at 3 k-points): 69 s on 16 vCPUs (AMD EPYC).", "Our DFT code, r²SCAN single point with band energies (18 atoms, 45 k-points, bands at 4 k-points): 18 s on 4 vCPUs (Intel Xeon).", "Our DFT code, r²SCAN DFPT Γ-point phonons, permittivity and Born charges with their ground state (18 atoms, 45 k-points, further k-points of its own for the field's response): 35 s on 16 vCPUs (AMD EPYC).", "pydefect, finite-size charge corrections, 28 runs: 1 to 3 s each on 4 vCPUs (AMD EPYC), summing to 55 s.", "Its runs, timed or not, include those on the perfect crystal, and any on an element, but not those behind its hull of competing phases."]}}